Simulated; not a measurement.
{"formula": "V7Ni", "space_group": "I4/mmm", "property": "magnetic ground state among collinear orders", "method": {"name": "r²SCAN", "program": "dft", "known_error": "On metals of V to Ni other than oxides and halides in our tests, it told rightly whether a magnet has a net moment or is an antiferromagnet in 82 of 96, made strong magnets' net moments 14% too large on average, and gave moments to 13 of 22 that have no magnetic order. Its competing phases and elements may have used any of our builds. Put on one zero, their energies agreed within 0.13 meV per atom in nine of ten, but about one magnetic run in fifty ended in another state."}, "notes": ["The moments are spins alone, and a site's is that within a sphere whose radius is about 0.4 of its atom's shortest bond.", "A label such as V3 counts that element's sites, in the structure's order.", "Plain r²SCAN's moments in the antiferromagnetic metals that we tested were about right where the measured ones are large, but 1 to 2 μB too high where those are about 2 μB or less. Plain r²SCAN also gives moments, small or large, to many metals that have no magnetic order."], "structure": {"cell": {"a": 4.164, "c": 11.834}, "sites": [["V", "2a", 0, 0, 0], ["V", "4e", 0, 0, 0.2457], ["V", "8g", 0, 0.5, 0.1255], ["Ni", "2b", 0, 0, 0.5]], "relaxed_in": "r²SCAN", "starting_structure": "a calculated one from the Alexandria database"}, "values": {"magnetic_order": "antiferromagnetic", "kind_of_order_is_decided_in_this_method": false, "net_moment_μB_per_formula_unit": 0.0, "site_moments_μB": {"V3": [0.19, -0.19, 0.09, -0.09], "Ni": [0.17, -0.17]}}, "ground_state": {"method": "r²SCAN", "program": "dft", "energy_above_hull_meV_per_atom": 22}, "notes_on_the_results": {"notes": ["The magnetic order is undecided, since the lowest states are too close to rank with confidence. The values are for one of them. Spins are parallel out to 2.97 Å, and opposed in half of the Ni–Ni pairs at 4.16 Å and in half of the V3–V3 pairs at 4.16 Å. Only some starts reach its moments, and DFT often gives such a metal moments that the real one lacks, so this one's may not be real.", "This is the lowest state found from six collinear starts. With the two compared states relaxed and with the full k-points, this state lies 0.3 meV per magnetic atom below the state without moments. The atoms that count as magnetic here are 2/7 of the V and all of the Ni."]}}